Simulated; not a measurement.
{"formula": "Mn5Rh6In", "space_group": "Immm", "property": "relaxed structure and formation energy", "method": {"name": "r²SCAN", "program": "dft", "known_error": "On magnetic metals in our tests, it missed measured formation enthalpies by 0.08 eV per atom and volumes by 2% on average. Its competing phases and elements may have used any of our builds. Put on one zero, their energies agreed within 0.13 meV per atom in nine of ten, but about one magnetic run in fifty ended in another state."}, "notes": ["A learned potential took the relaxation's first steps, and DFT finished it. No distortion of lower symmetry was looked for, except any that an order of spins or orbitals brings, so the crystal may be unstable against one.", "The hull is built from a list of measured and predicted phases of these elements, in the same method. Most of those were relaxed by a learned potential and then loosely by DFT, which in a few left the potential's cell as it was.", "In our tests the cohesive energies of 22 transition metals missed by 0.4 eV per atom on average, and a compound carries its elements' errors in proportion.", "The states at the Fermi level are averaged over about 0.1 eV.", "A label such as Mn1 counts that element's sites, in the structure's order.", "The formation energy is relative to antiferromagnetic δ-Mn (lower in r²SCAN than its usual form), fcc Rh and tetragonal In.", "Our list of phases has no other structure of this formula, so none was compared.", "r²SCAN can give a metal moments that are too large, or that the real one lacks, and can choose the wrong order.", "r²SCAN's large moments on Mn made several metals' volumes over 5% too large in our tests."], "structure": {"cell": {"a": 4.292, "b": 6.233, "c": 12.945}, "sites": [["Mn", "2a", 0, 0, 0], ["Mn", "4i", 0, 0, 0.3346], ["Mn", "4j", 0.5, 0, 0.1675], ["Rh", "4h", 0, 0.2602, 0.5], ["Rh", "8l", 0, 0.243, 0.1705], ["In", "2d", 0.5, 0, 0.5]], "relaxed_in": "r²SCAN", "before_relaxation": {"source": "a calculated one from the Alexandria database", "space_group": "Immm", "cell": {"a": 4.347, "b": 6.144, "c": 13.026}, "sites": [["Mn", "2a", 0, 0, 0], ["Mn", "4i", 0, 0, 0.3355], ["Mn", "4j", 0.5, 0, 0.1675], ["Rh", "4h", 0, 0.2637, 0.5], ["Rh", "8l", 0, 0.2433, 0.1712], ["In", "2d", 0.5, 0, 0.5]]}}, "values": {"formation_energy_eV_per_atom": -0.449, "energy_above_hull_meV_per_atom": 6, "cohesive_energy_eV_per_atom": 4.71, "band_gap_eV": 0.0, "states_at_fermi_level_per_eV_per_atom": 0.59, "unenhanced_sommerfeld_coefficient_mJ_per_K2_per_mol_of_atoms": 1.38, "density_g_per_cm3": 9.66, "volume_Å3_per_atom": 14.43, "magnetic_order": "antiferromagnetic", "kind_of_order_is_decided_in_this_method": true, "net_moment_μB_per_formula_unit": 0.0, "dimensions_of_bonding": 3, "is_polar": false, "nearest_neighbours_Å": {"Mn–Rh": 2.61, "Rh–In": 2.69}, "neighbours": {"Mn1": "8 Rh (4 at 2.62 and 4 at 2.68 Å), 4 Mn at 3.05 Å and 2 In at 3.12 Å", "Mn2": "8 Rh (2 at 2.61, 4 at 2.68 and 2 at 2.69 Å), 2 In at 3.03 Å and 4 Mn (2 at 3.05 and 2 at 3.12 Å)", "Mn3": "8 Rh (6 at 2.63 and 2 at 2.64 Å) and 6 Mn (4 at 3.05 and 2 at 3.12 Å)", "Rh1": "6 Mn (2 at 2.62, 2 at 2.63 and 2 at 2.69 Å), 2 In at 2.69 Å and 5 Rh (1 at 2.99 and 4 at 3.08 Å)", "Rh2": "7 Mn at 2.61 to 2.68 Å, 1 In at 2.73 Å and 5 Rh (2 at 2.97, 1 at 3.03 and 2 at 3.08 Å)", "In": "8 Rh (4 at 2.69 and 4 at 2.73 Å) and 6 Mn (4 at 3.03 and 2 at 3.12 Å)"}, "lowest_mixture_of_other_formulas": [{"formula": "MnRh", "space_group": "Pm-3m", "share_of_atoms": 0.667, "formation_energy_eV_per_atom": -0.42, "structure_is_from": "the Materials Project"}, {"formula": "Rh2MnIn", "space_group": "Fm-3m", "share_of_atoms": 0.333, "formation_energy_eV_per_atom": -0.525, "structure_is_from": "the Materials Project"}], "energy_above_that_mixture_meV_per_atom": 6}, "run_times": {"relaxation_and_ground_state": ["The learned potential PET-OMat, first guess at the structure, which DFT may not use (12 atoms): 9 s on 4 vCPUs (AMD EPYC).", "r²SCAN single point, 13 runs (12 atoms, spin-polarised): from 19 s (72 k-points) to 54 s (192 k-points, light settings) on 4 vCPUs (Intel Xeon), summing to 9.0 min.", "r²SCAN single point, 20 runs (spin-polarised): from 10 s (24 atoms, 128 k-points, light settings) to 65 s (24 atoms, 96 k-points, light settings) on 16 vCPUs, summing to 11 min.", "r²SCAN relaxation, 3 runs (spin-polarised): from 29 s (12 atoms, 240 k-points, 5 steps) to 69 s (24 atoms, 135 k-points, 6 steps) on 16 vCPUs (Intel Xeon), summing to 2.6 min.", "r²SCAN single point with band energies (24 atoms, 270 k-points, bands at 147 k-points, spin-polarised): 1.9 min on 16 vCPUs (Intel Xeon).", "Together these used 4.8 vCPU-hours."]}}